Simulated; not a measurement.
{"formula": "Ba2YHfO6", "space_group": "Fm-3m", "property": "magnetic moments under pressure", "method": {"name": "r²SCAN, from cells of slightly less and more volume with the shape and atoms relaxed, at 0 K", "program": "dft", "known_error": "In our tests of r²SCAN on three strongly magnetic metals, the net moment's fall with pressure was within 12% of the measured one in two of them, but three times too small in YFe₂, and in 29 crystals whose d ln m/d ln V was 1 or more, another meta-GGA found no magnetic order in half, and typically differed by a factor of two in the rest."}, "notes": ["The values leave out spin–orbit coupling.", "The remaining notes are on the crystal's structure and ground state.", "r²SCAN can give a metal moments that are too large, or that the real one lacks, and can choose the wrong order."], "caution": "The crystal's structure or ground state is in some doubt; see the notes after the results.", "values": {"log_moment_slope_with_log_volume": 0.48, "hydrostatic_bulk_modulus_GPa": 129}, "structure": {"cell": {"a": 8.597}, "sites": [["Ba", "8c", 0.25, 0.25, 0.25], ["Y", "4a", 0, 0, 0], ["Hf", "4b", 0.5, 0.5, 0.5], ["O", "24e", 0.2589, 0, 0]], "relaxed_in": "r²SCAN", "starting_structure": "a calculated one from the Alexandria database"}, "ground_state": {"method": "r²SCAN", "program": "dft", "energy_above_hull_meV_per_atom": 88, "magnetic_order": "ferromagnetic"}, "notes_on_the_results": {"notes": ["With 2% less and more volume (steps of 0.02 in ln V), and the shape and atoms relaxed, in the same magnetic order, the pressure changes by +2.66 and −2.48 GPa, which is a bulk modulus of 129 GPa.", "The integral of the spin density's size, which is 0.12 μB per atom, changes by −1.03% when squeezed and by +0.88% when stretched, so d ln m/d ln V is 0.48. The net moment doesn't change.", "The remaining notes are on the crystal's structure and ground state.", "The crystal's carriers and moments are those of holes in its anions' p bands. A functional without exact exchange spreads such holes too far, and so can a hybrid on the same symmetric structure. A real crystal would probably trap them, on single anions or in bonds between two, and not be a magnetic metal."]}, "run_times": {"this_property": ["r²SCAN relaxation in a fixed cell, 3 runs (10 atoms, 8×8×8 k-mesh, spin-polarised): from 13 s (2 steps) to 23 s (3 steps) on 16 vCPUs (Intel Xeon), summing to 58 s."]}}